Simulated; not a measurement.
{"formula": "Ti8Al4CO3", "space_group": "P-3m1", "property": "surface energy and work function", "of": {"face": "(0 0 0 1)", "termination": "half a plane of O, with Ti at 1.29 Å, Al at 3.48 Å, Ti at 5.67 Å, O at 6.96 Å, Ti at 8.24 Å, Al at 10.42 Å and Ti at 12.73 Å beneath it as cut"}, "method": {"name": "r²SCAN on a slab", "program": "dft", "known_error": "In our r²SCAN tests, work functions were 0.2 eV too low on average and up to 0.7 (37 faces of 16 crystals), and five elements' mean surface energies within 21% of measurement; compounds' are untested."}, "notes": ["The surface stress is rough: in our test on one face of a metal, it went from 0.8 to 1.9 N/m with the mesh and the thickness.", "The cut leaves half of one plane on each side, and a face that ends in a whole plane can have very different values.", "The cut breaks 39.8 Ti–O (2.14 Å) and 39.8 Ti–Ti (3.09 Å) bonds per nm², for the two new faces together.", "The slab is bare and stoichiometric. A learned potential (PET-OMat) chose its cut and starting positions, from which r²SCAN relaxed it. A reconstruction may have been missed, and no other thickness was tried."], "values": {"surface_energy_J_per_m2": 1.84, "work_function_eV": 4.63, "tensile_surface_stress_averaged_over_directions_N_per_m": -1.3, "outer_atoms_move_out_from_slab_middle_A": {"O": -0.26}}, "structure": {"cell": {"a": 2.949, "c": 27.817}, "sites": [["Ti", "2d", "1/3", "2/3", 0.0424], ["Ti", "2d", "1/3", "2/3", 0.2039], ["Ti", "2d", "1/3", "2/3", 0.5464], ["Ti", "2d", "1/3", "2/3", 0.7039], ["Al", "2d", "1/3", "2/3", 0.3749], ["Al", "2d", "1/3", "2/3", 0.8747], ["C", "1a", 0, 0, 0], ["O", "1b", 0, 0, 0.5], ["O", "2c", 0, 0, 0.2499]], "relaxed_in": "r²SCAN", "starting_structure": "a calculated one, made by putting other elements into a structure from the Materials Project or the Crystallography Open Database and relaxing it with the learned potential PET-OMat", "slab": {"atoms": 32, "thickness_A": 27.8, "surface_cell": {"a": 2.95, "b": 5.11, "gamma": 90.0}}}, "ground_state": {"method": "r²SCAN", "program": "dft", "energy_above_hull_meV_per_atom": 73, "magnetic_order": "none"}, "notes_on_the_results": {"notes": ["Another cut of this face gives 2.23 J/m², as the mean of its two sides."]}, "run_times": {"this_property": ["The learned potential PET-OMat, first guess at the structure, which DFT may not use (16 atoms): 14 s on 4 vCPUs (Intel Xeon).", "The learned potential PET-OMat, screening and relaxations of candidate slabs, 3 runs (at most 112 atoms): from 44 s (1 face) to 4.1 min (16 faces) on 16 vCPUs (AMD EPYC), summing to 5.7 min.", "r²SCAN relaxation in a fixed cell, 4 runs (cell with vacuum, 5 steps): from 23 s (16 atoms, 169 k-points) to 2.7 min (80 atoms, 26 k-points) on 16 vCPUs, summing to 4.5 min.", "r²SCAN single point, 8 runs: from 10 s (16 atoms, 1,083 k-points) to 5.1 min (80 atoms, 38 k-points, cell with vacuum) on 16 vCPUs, summing to 13 min.", "Together these used 6.3 vCPU-hours.", "These runs were for 4 cuts of its faces together."]}}